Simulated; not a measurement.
{"formula": "NdRh2P2", "space_group": "P4/nmm", "property": "electric field gradients and quadrupole couplings", "method": {"name": "r²SCAN", "program": "our DFT code", "known_error": "In our tests on 74 crystals, 83 quadrupole couplings of various elements lay typically 10% from the measured ones, and within 25% four times in five, though small ones can be far off."}, "notes": ["The gradients are for atoms at rest. Vzz is the tensor's principal value of largest size. A site's number counts its element's sites in the structure's order.", "In our tests on five metals of lanthanides with 4f in the core, each relaxed in both codes, our DFT code's and VASP's gradients at atoms other than the lanthanide and Pt differed by up to a quarter, and small ones and their asymmetries by more.", "The remaining notes are on the crystal's structure and ground state.", "Nd is calculated as trivalent, with its 4f electrons held in the core, so their moment and levels are left out. Its PAW file is pslibrary's, regenerated with an added f projector that was set by agreement with VASP."], "caution": "Some of these results are doubtful; see the notes after them.", "values": {"sites": {"Nd": {"Vzz_1e21_V_per_m2": null}, "Rh1": {"Vzz_1e21_V_per_m2": -5.03, "asymmetry": 0.0}, "Rh2": {"Vzz_1e21_V_per_m2": -2.55, "asymmetry": 0.0}, "P1": {"Vzz_1e21_V_per_m2": -3.35, "asymmetry": 0.0, "Vzz_axis": "along c"}, "P2": {"Vzz_1e21_V_per_m2": -0.87, "asymmetry": 0.0, "Vzz_axis": "along c (towards a neighbouring Rh)"}}}, "structure": {"origin_choice": 2, "cell": {"a": 4.158, "c": 9.539}, "sites": [["Nd", "2c", 0.25, 0.25, 0.2582], ["Rh", "2a", 0.75, 0.25, 0], ["Rh", "2c", 0.25, 0.25, 0.6108], ["P", "2b", 0.75, 0.25, 0.5], ["P", "2c", 0.25, 0.25, 0.862]], "relaxed_in": "r²SCAN", "starting_structure": "a calculated one from the Materials Project"}, "ground_state": {"method": "r²SCAN", "program": "our DFT code", "energy_above_hull_meV_per_atom": 8, "magnetic_order_without_4f_moments": "none"}, "notes_on_the_results": {"notes": ["In 10²¹ V/m², Vzz comes out as −1.21 (asymmetry 0.00) at Nd. That isn't given as a value, since the 4f electrons are frozen as a round shell, which leaves out their own gradient.", "By Löwdin's projections, P1's p orbital along the axis of Vzz holds 1.29 electrons, and the two across it 1.14 each on average; P2's p orbital along the axis of Vzz holds 1.21 electrons, and the two across it 1.21 each on average. These counts move charge from anions to cations, so they compare only between sites with like neighbours, and to about 0.03 electron. In our tests an imbalance of under 0.2 electron followed the gradient poorly.", "At Rh1 and Rh2, a coarser mesh of k-points may change the gradient by up to a quarter, or by 0.04 × 10²¹ V/m² where it is small.", "The remaining notes are on the crystal's structure and ground state.", "Learned potentials relaxed some other structures of this formula and put them higher, and DFT didn't calculate them, so one may still be lower."]}, "run_times": {"this_property": ["Our DFT code, r²SCAN single point with electric field gradients (10 atoms, 2,352 k-points): 10 s on 16 vCPUs (AMD EPYC).", "Our DFT code, r²SCAN single point with electric field gradients (10 atoms, 1,152 k-points): 40 s on 4 vCPUs (AMD EPYC).", "Our DFT code, r²SCAN single point (10 atoms, 576 k-points): 25 s on 4 vCPUs (AMD EPYC).", "Together these used 7.0 vCPU-minutes."]}}